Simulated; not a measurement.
{"formula": "CaMgAu2", "space_group": "P4/mmm", "property": "relaxed structure and formation energy", "method": {"name": "r²SCAN", "program": "dft", "known_error": "On alloys and other crystals with few anions or none in our tests, it missed measured formation enthalpies by 0.05 eV per atom and volumes by 1.5% on average. Its competing phases and elements may have used any of our builds. Put on one zero, their energies agreed within 0.13 meV per atom in nine of ten, but about one magnetic run in fifty ended in another state."}, "notes": ["A learned potential took the relaxation's first steps, and DFT finished it. No distortion of lower symmetry was looked for, except any that an order of spins or orbitals brings, so the crystal may be unstable against one.", "The values with spin–orbit coupling rest on a further run, with no atom moved. All the others leave it out.", "The hull is built from a list of measured and predicted phases of these elements, in the same method. Most of those were relaxed by a learned potential and then loosely by DFT, which in a few left the potential's cell as it was.", "In our tests the cohesive energies of 22 transition metals missed by 0.4 eV per atom on average, and a compound carries its elements' errors in proportion.", "The states at the Fermi level are averaged over about 0.1 eV.", "The formation energy is relative to fcc Ca, hcp Mg and fcc Au.", "Our list of phases has no other structure of this formula, so none was compared."], "values": {"formation_energy_eV_per_atom": -0.702, "energy_above_hull_meV_per_atom": 29, "cohesive_energy_eV_per_atom": 3.36, "band_gap_eV": 0.0, "states_at_fermi_level_per_eV_per_atom": 0.41, "unenhanced_sommerfeld_coefficient_mJ_per_K2_per_mol_of_atoms": 0.97, "density_g_per_cm3": 9.27, "volume_Å3_per_atom": 20.51, "magnetic_order": "none", "formation_energy_with_spin_orbit_eV_per_atom": -0.708, "band_gap_with_spin_orbit_eV": 0.0, "states_at_fermi_level_with_spin_orbit_per_eV_per_atom": 0.36, "dimensions_of_bonding": 3, "is_polar": false, "nearest_neighbours_Å": {"Mg–Au": 2.86, "Ca–Au": 3.13}, "neighbours": {"Ca": "8 Au at 3.13 Å, 4 Ca at 3.45 Å and 2 Mg at 3.45 Å", "Mg": "8 Au at 2.86 Å, 4 Mg at 3.45 Å and 2 Ca at 3.45 Å", "Au": "4 Mg at 2.86 Å, 5 Au (1 at 2.99 and 4 at 3.45 Å) and 4 Ca at 3.13 Å"}, "lowest_mixture_of_other_formulas": [{"formula": "MgAu", "space_group": "Pm-3m", "share_of_atoms": 0.5, "formation_energy_eV_per_atom": -0.61, "structure_is_from": "the Materials Project"}, {"formula": "CaAu", "space_group": "P2_1/m", "share_of_atoms": 0.5, "formation_energy_eV_per_atom": -0.853, "structure_is_by_analogy": true}], "energy_above_that_mixture_meV_per_atom": 29}, "structure": {"cell": {"a": 3.448, "c": 6.904}, "sites": [["Ca", "1a", 0, 0, 0], ["Mg", "1b", 0, 0, 0.5], ["Au", "2h", 0.5, 0.5, 0.2835]], "relaxed_in": "r²SCAN", "before_relaxation": {"source": "a calculated one from the Alexandria database", "space_group": "P4/mmm", "cell": {"a": 3.495, "c": 6.922}, "sites": [["Ca", "1a", 0, 0, 0], ["Mg", "1b", 0, 0, 0.5], ["Au", "2h", 0.5, 0.5, 0.2828]]}}, "notes_on_the_results": {"notes": ["The relaxed crystal is itself among the listed phases, one from Alexandria.", "No lower state came from starting with parallel spins."]}, "run_times": {"relaxation_and_ground_state": ["The learned potential PET-MAD, first guess at the structure, which DFT may not use (4 atoms): 10 s on 4 vCPUs (AMD EPYC).", "r²SCAN single point, 4 runs (4 atoms): from 7 s (384 k-points, light settings) to 10 s (384 k-points, spin-polarised, light settings) on 4 vCPUs (Intel Xeon), summing to 36 s.", "r²SCAN relaxation (4 atoms, 486 k-points, 6 steps): 16 s on 4 vCPUs (Intel Xeon).", "r²SCAN relaxation (4 atoms, 2,560 k-points, 6 steps): 8 s on 16 vCPUs (AMD EPYC).", "r²SCAN single point with band energies (4 atoms, 512 k-points, bands at 256 k-points): 15 s on 4 vCPUs (Intel Xeon).", "r²SCAN single point with density of states (4 atoms, 1,728 k-points): 23 s on 4 vCPUs (Intel Xeon).", "r²SCAN+SOC single point with density of states (4 atoms, 1,728 k-points): 14 s on 16 vCPUs (AMD EPYC).", "Together these used 13 vCPU-minutes."]}}